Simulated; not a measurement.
{"fragment": "SiH2I", "formula": "SiH2I", "covered_by": "N(CH3)2*, 5 in the cell, or 3.7 a nm²", "face": "Mo₃Si(110)", "about": "Part of a network of reactions for the thermal atomic layer deposition of Mo3Si on itself. The slab was cut from the crystal at rev-vdW-DF2's lattice (a = 4.891 Å), and is 6.7 Å thick, with its lowest 44% of atoms held and Si outermost. In rev-vdW-DF2 it had the lowest surface energy of 15 endings of 5 low-index faces that aren't polar, each in its smallest cell, at chemical potentials midway between those of the film's equilibria with its two neighbouring solids. In rev-vdW-DF2's tests of this slab with Cl, CO and an adatom, a finer k-mesh than the energies' moved an energy of adsorption by up to 0.008 eV (0.5%), a wider cell (where the site was the same) by 0.005 eV (0.3%), and more held layers by 0.05 eV (3.1%), where the percentages are of those energies' mean size.", "method": "Plane-wave PAW DFT in our DFT code. rev-vdW-DF2 made the structures and vibrations, from starts that learned potentials proposed, and r²SCAN+rVV10, optB88-vdW and RPBE are single points on those structures. optB88-vdW is close kin to rev-vdW-DF2, so their agreement shows little. RPBE has no dispersion, so it binds large fragments too weakly, to the slab and to each other. A star marks what is adsorbed. Energies are electronic, with no zero-point energy unless they say so. PET-MAD ran with D3 dispersion. The slab is Mo48Si24, with its lowest 32 atoms held, in a cell of 1.35 nm² by 22.5 Å, with a dipole correction. Its k-mesh is 2×2 shifted for structures and 3×3 shifted for energies, which are extrapolated from a Gaussian smearing of 0.2 eV. Each energy had a search for lower electronic states. rev-vdW-DF2's also tested for a magnet, and the other methods have spin only where it found one. In a bond or a structure the slab's atoms are marked (s) and the layer's (l), and z is from the slab's highest atom under the layer alone. Atoms count as bonded within 1.22 times the sum of their covalent radii plus 0.1 Å, and hollows of different stacking aren't told apart. Wavenumbers are with the slab held still, so by the reduced mass the stretch of a bond to one of its atoms is too low, by up to about half where that atom is much the lighter. The layer is held still too, so the stretch of a heavy atom's bond to one of its light atoms can be several times too low. The layer's copies are spectators, and whatever the equation names is added to them. Every structure has that same count, which stay whole on the slab but are arranged anew, and its energy is taken against the layer alone, as its own search arranged it, which needn't be the lowest way. What is added can squeeze the spectators into the rest of a small cell, which can cost more than on a wide face at this coverage. Only a metal atom that is added, bare or in a complex, may bond to spectators, and not if one of its ligands is their like. Any other bond to one counts as another species, and so as another step. Whether such a layer would form, or last at a process's temperature, isn't tested here.", "the_layer_alone_in_rev-vdW-DF2": {"copies_by_their_bonds": {"N to 1 Mo and 1 Si": 3, "N to 1 Si": 2}}, "known_errors": ["Against 9 binding energies of H, O and small molecules on Ru, Rh and Ir, derived from measurements, the mean absolute error was 0.33 eV (29% of the mean size) in rev-vdW-DF2, 0.49 (43%) in r²SCAN+rVV10, 0.33 (29%) in optB88-vdW and 0.29 (25%) in RPBE. In rev-vdW-DF2, all of them were too strong. RPBE's error is mostly that of NH₃ and two alkanes, which it binds too weakly or not at all. In rev-vdW-DF2, 7 differences between them of over 0.2 eV (0.61 on average) were 25% off, and 100% had the right sign. So rev-vdW-DF2 missed our pass mark (0.2 eV and 25%, with differences under 50% off and 85% right in sign). Trends between faces are barely tested. No measured case had a halogen, a precursor or a large ligand, or was on Mo or a compound.", "That check is of clean faces. Among spectators only two values were checked, water's binding among O on Ru and CO's barrier to burning among O on Rh (with 0.44 of a layer, against the measured 0.5), and the mean absolute error was 0.18 eV (20% of the mean size) in rev-vdW-DF2, 0.33 (37%) in r²SCAN+rVV10, 0.18 (21%) in optB88-vdW and 0.27 (30%) in RPBE. These are too few for a pass.", "A lower arrangement may exist. A fragment that is no step's reactant has seldom had such a start.", "Of 161 random states and tops on covered faces, a search twice as long from another seed found one lower by over 0.1 eV for 29 (18%), by 1.12 eV at most, and only a higher one for 25. It found one for 1 of the 2 that had none.", "In 14 random cases with no spin in the narrower cells, VASP's r²SCAN+rVV10 gave the saddles' heights over their two ends within 0.008 eV of this program's on average (1.0% of their mean size), and 0.04 eV at worst."], "search": "The learned potential PET-MAD relaxed 64 starts, and then 32 changes to the lowest. One more had DFT's state on the clean face, held while the spectators settled. Some were set aside, as it bonded to a spectator (7 starts); it broke up (4 starts); a spectator rose out of contact with the slab (1 start). Another learned potential relaxed the lowest again. DFT relaxed 4 of the proposed structures.", "reaction": "SiH4(g) + HI(g) → SiH2I* + 1.5 H2(g)", "its_energy_eV": {"covered": {"rev-vdW-DF2": -1.81, "r²SCAN+rVV10": -1.94, "optB88-vdW": -1.82, "RPBE": -0.78, "range": "1.16 eV, 73% of their mean size (0.13 eV without RPBE)", "signs": "agree"}, "clean": {"rev-vdW-DF2": -2.01, "r²SCAN+rVV10": -1.99, "optB88-vdW": -2.01, "RPBE": -1.2}}, "rise_from_the_clean_face_eV": {"rev-vdW-DF2": 0.2, "r²SCAN+rVV10": 0.04, "optB88-vdW": 0.19, "RPBE": 0.43, "range": "0.39 eV, 181% of their mean size (0.16 eV without RPBE)", "signs": "agree"}, "in_rev-vdW-DF2": {"bonded": "Si to 2 Mo and 2 Si; H to 1 Mo", "bonded_on_the_clean_face": "Si to 1 Mo; I to 1 Mo", "bonds_to_the_slab_Å": {"Si1–Mo(s)": [2.5, 2.68], "Si1–Si(s)": [2.61, 2.86], "H3–Mo(s)": [1.87]}, "own_bonds_Å": {"Si1–H2": 1.51, "Si1–H3": 1.65, "Si1–I4": 2.62}, "bader_charge_e": -0.42, "bader_charges_e": {"Si1": 1.27, "H2": -0.63, "H3": -0.57, "I4": -0.48}, "work_function_eV": {"the_layer_alone": 3.42, "with_it": 4.0}, "wavenumbers_cm-1": "44 60 82 220 237 326 537 704 745 1348 1419 2026", "to_the_nearest_spectators_Å": ["I4–H(l) 2.93", "Si1–H(l) 3.11", "I4–H(l) 3.11"], "structure_Å": "Si1 0.00 0.00 1.48; H2 1.10 0.48 2.40; H3 -0.65 1.48 1.18; I4 -1.58 -0.58 3.48; Mo(s) 0.22 -1.53 -0.48; Mo(s) -0.58 1.45 -0.69; Si(s) -2.18 -0.70 -0.23; Si(s) 1.85 0.55 -0.28; H(l) -0.60 -3.19 2.60; H(l) 1.88 2.47 1.31; H(l) -1.39 2.50 3.10"}, "doubts": ["Some of these results are doubtful; see the notes after them."], "notes_on_the_results": {"doubts": ["In rev-vdW-DF2 2 of 5 starts of SiH2I* on the clean face didn't stay as they were. The lowest of those became SiH2* + I*, 0.51 eV below the given state, which may be short-lived."]}, "run_times": ["a search for a fragment's layers with the learned potential PET-MAD (162 atoms): 3,865 s on 16 vCPUs (AMD EPYC).", "anneals by molecular dynamics, and relaxations with a learned potential, and not DFT (117 atoms): 123 s on one shared H100.", "relaxations with a learned potential, and not DFT, 2 runs (117 to 121 atoms): 1 to 2 s each on one shared H100.", "rev-vdW-DF2 relaxation of a slab in our DFT code, 9 runs (117 to 121 atoms): 124 to 322 s each on 16 vCPUs (AMD EPYC, Intel Xeon).", "rev-vdW-DF2 single point on a slab in our DFT code, with a search for lower electronic states, 4 runs (117 to 121 atoms): 31 to 382 s each on 16 vCPUs (AMD EPYC).", "a search for a fragment's poses with the learned potential PET-MAD (76 atoms): 168 s on 16 vCPUs (AMD EPYC).", "a search for a fragment's poses among spectators with the learned potential PET-MAD (121 atoms): 904 s on 16 vCPUs (Intel Xeon).", "a search for spectators' places around a held fragment with the learned potential PET-MAD (121 atoms): 218 s on 16 vCPUs (AMD EPYC).", "r²SCAN+rVV10 single point on a slab in our DFT code, with a search for lower electronic states, 2 runs (117 to 121 atoms): 266 to 651 s each on 16 vCPUs (AMD EPYC, Intel Xeon).", "optB88-vdW single point on a slab in our DFT code, with a search for lower electronic states, 2 runs (117 to 121 atoms): 50 to 134 s each on 16 vCPUs (AMD EPYC, Intel Xeon).", "RPBE single point on a slab in our DFT code, with a search for lower electronic states, 2 runs (117 to 121 atoms): 40 to 68 s each on 16 vCPUs (AMD EPYC, Intel Xeon).", "rev-vdW-DF2 force constants of an adsorbate by finite differences in our DFT code (121 atoms): 323 s on 16 vCPUs (AMD EPYC)."]}